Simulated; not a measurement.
{"formula": "C12H24S4", "space_group": "P2_1", "property": "electric field gradients and quadrupole couplings", "method": {"name": "r²SCAN+rVV10", "program": "dft", "known_error": "In our tests on 74 crystals, 83 quadrupole couplings of various elements lay typically 10% from the measured ones, and within 25% four times in five, though small ones can be far off."}, "notes": ["The gradients are for atoms at rest. Vzz is the tensor's principal value of largest size. A coupling is the size of eQVzz/h, for the isotope's tabulated quadrupole moment Q (Stone, IAEA, INDC(NDS)-0833, 2021). A site's number counts its element's sites in the structure's order.", "Our tests had no ²H. Where water or a CH₃, NH₃ or NH₄ group turns, a measured coupling is an average, and can be far smaller.", "The remaining notes are on the crystal's structure and ground state.", "In a crystal of molecules, the gap in r²SCAN+rVV10 was typically 35 to 45% narrower than by G₀W₀ in our tests."], "caution": "Some of these results are doubtful; see the notes after them.", "structure": {"cell": {"a": 5.362, "b": 7.917, "c": 17.527, "beta": 96.63}, "sites": [["C", "2a", -0.0042, 0, 0.1895], ["C", "2a", 0.0384, 0.5124, 0.6189], ["C", "2a", 0.0321, 0.8062, 0.0808], ["C", "2a", 0.0599, 0.6638, 0.6729], ["C", "2a", 0.1719, 0.9354, 0.1338], ["C", "2a", 0.206, 0.0135, 0.4343], ["C", "2a", 0.2629, 0.6601, 0.4226], ["C", "2a", 0.3903, 0.4697, 0.1154], ["C", "2a", 0.387, 0.9186, 0.8271], ["C", "2a", 0.4568, 0.5393, 0.3109], ["C", "2a", 0.4586, 0.6858, 0.3673], ["C", "2a", 0.4601, 0.6163, 0.0662], ["H", "2a", -0.0351, 0.7034, 0.1146], ["H", "2a", 0.0159, 0.7812, 0.6414], ["H", "2a", 0.0563, 0.3959, 0.6527], ["H", "2a", 0.0657, 0.395, 0.7767], ["H", "2a", 0.0761, 0.6447, 0.3909], ["H", "2a", 0.1322, 0.3654, 0.9511], ["H", "2a", 0.1711, 0.5575, 0.8421], ["H", "2a", 0.1965, 0.5134, 0.5845], ["H", "2a", 0.2352, 0.0398, 0.0998], ["H", "2a", 0.2067, 0.1186, 0.4748], ["H", "2a", 0.2516, 0.6754, 0.7013], ["H", "2a", 0.2185, 0.9008, 0.8558], ["H", "2a", 0.2307, 0.5014, 0.1464], ["H", "2a", 0.2739, 0.53, 0.2765], ["H", "2a", 0.3032, 0.5449, 0.4563], ["H", "2a", 0.3326, 0.3606, 0.0791], ["H", "2a", 0.3375, 0.8787, 0.1664], ["H", "2a", 0.3652, 0.0324, 0.4015], ["H", "2a", 0.3559, 0.1989, 0.5998], ["H", "2a", 0.4105, 0.0731, 0.9737], ["H", "2a", 0.4222, 0.8034, 0.335], ["H", "2a", 0.4241, 0.7994, 0.7994], ["H", "2a", 0.443, 0.2127, 0.8971], ["H", "2a", 0.4941, 0.4199, 0.3416], ["S", "2a", 0.1524, 0.156, 0.2537], ["S", "2a", 0.2034, 0.7176, 0.0073], ["S", "2a", 0.2576, 0.8266, 0.4938], ["S", "2a", 0.302, 0.0741, 0.7522]], "relaxed_in": "r²SCAN+rVV10", "starting_structure": "a measured one from the Crystallography Open Database"}, "values": {"sites": {"C1": {"Vzz_1e21_V_per_m2": 2.23, "asymmetry": 0.37}, "C2": {"Vzz_1e21_V_per_m2": -0.57, "asymmetry": 0.92}, "C3": {"Vzz_1e21_V_per_m2": 2.2, "asymmetry": 0.21}, "C4": {"Vzz_1e21_V_per_m2": 2.39, "asymmetry": 0.29}, "C5": {"Vzz_1e21_V_per_m2": -0.87, "asymmetry": 0.84}, "C6": {"Vzz_1e21_V_per_m2": 2.33, "asymmetry": 0.28}, "C7": {"Vzz_1e21_V_per_m2": 2.3, "asymmetry": 0.32}, "C8": {"Vzz_1e21_V_per_m2": -0.63, "asymmetry": 0.86}, "C9": {"Vzz_1e21_V_per_m2": 2.49, "asymmetry": 0.29}, "C10": {"Vzz_1e21_V_per_m2": 2.42, "asymmetry": 0.37}, "C11": {"Vzz_1e21_V_per_m2": -0.78, "asymmetry": 0.99}, "C12": {"Vzz_1e21_V_per_m2": 2.32, "asymmetry": 0.28}, "H1": {"Vzz_1e21_V_per_m2": 2.76, "asymmetry": 0.02, "isotope": "2H", "quadrupole_coupling_size_MHz": 0.19, "highest_NQR_line_MHz": 0.144}, "H2": {"Vzz_1e21_V_per_m2": 2.73, "asymmetry": 0.02, "isotope": "2H", "quadrupole_coupling_size_MHz": 0.188, "highest_NQR_line_MHz": 0.142}, "H3": {"Vzz_1e21_V_per_m2": 2.73, "asymmetry": 0.03, "isotope": "2H", "quadrupole_coupling_size_MHz": 0.189, "highest_NQR_line_MHz": 0.143}, "H4": {"Vzz_1e21_V_per_m2": 2.7, "asymmetry": 0.03, "isotope": "2H", "quadrupole_coupling_size_MHz": 0.186, "highest_NQR_line_MHz": 0.141}, "H5": {"Vzz_1e21_V_per_m2": 2.71, "asymmetry": 0.03, "isotope": "2H", "quadrupole_coupling_size_MHz": 0.187, "highest_NQR_line_MHz": 0.142}, "H6": {"Vzz_1e21_V_per_m2": 2.72, "asymmetry": 0.05, "isotope": "2H", "quadrupole_coupling_size_MHz": 0.188, "highest_NQR_line_MHz": 0.143}, "H7": {"Vzz_1e21_V_per_m2": 2.71, "asymmetry": 0.03, "isotope": "2H", "quadrupole_coupling_size_MHz": 0.187, "highest_NQR_line_MHz": 0.142}, "H8": {"Vzz_1e21_V_per_m2": 2.74, "asymmetry": 0.03, "isotope": "2H", "quadrupole_coupling_size_MHz": 0.189, "highest_NQR_line_MHz": 0.143}, "H9": {"Vzz_1e21_V_per_m2": 2.73, "asymmetry": 0.03, "isotope": "2H", "quadrupole_coupling_size_MHz": 0.189, "highest_NQR_line_MHz": 0.143}, "H10": {"Vzz_1e21_V_per_m2": 2.71, "asymmetry": 0.04, "isotope": "2H", "quadrupole_coupling_size_MHz": 0.187, "highest_NQR_line_MHz": 0.142}, "H11": {"Vzz_1e21_V_per_m2": 2.73, "asymmetry": 0.03, "isotope": "2H", "quadrupole_coupling_size_MHz": 0.189, "highest_NQR_line_MHz": 0.143}, "H12": {"Vzz_1e21_V_per_m2": 2.72, "asymmetry": 0.03, "isotope": "2H", "quadrupole_coupling_size_MHz": 0.188, "highest_NQR_line_MHz": 0.142}, "H13": {"Vzz_1e21_V_per_m2": 2.76, "asymmetry": 0.03, "isotope": "2H", "quadrupole_coupling_size_MHz": 0.191, "highest_NQR_line_MHz": 0.144}, "H14": {"Vzz_1e21_V_per_m2": 2.69, "asymmetry": 0.03, "isotope": "2H", "quadrupole_coupling_size_MHz": 0.186, "highest_NQR_line_MHz": 0.141}, "H15": {"Vzz_1e21_V_per_m2": 2.67, "asymmetry": 0.04, "isotope": "2H", "quadrupole_coupling_size_MHz": 0.184, "highest_NQR_line_MHz": 0.14}, "H16": {"Vzz_1e21_V_per_m2": 2.74, "asymmetry": 0.04, "isotope": "2H", "quadrupole_coupling_size_MHz": 0.189, "highest_NQR_line_MHz": 0.144}, "H17": {"Vzz_1e21_V_per_m2": 2.68, "asymmetry": 0.02, "isotope": "2H", "quadrupole_coupling_size_MHz": 0.185, "highest_NQR_line_MHz": 0.14}, "H18": {"Vzz_1e21_V_per_m2": 2.73, "asymmetry": 0.03, "isotope": "2H", "quadrupole_coupling_size_MHz": 0.188, "highest_NQR_line_MHz": 0.143}, "H19": {"Vzz_1e21_V_per_m2": 2.72, "asymmetry": 0.03, "isotope": "2H", "quadrupole_coupling_size_MHz": 0.188, "highest_NQR_line_MHz": 0.142}, "H20": {"Vzz_1e21_V_per_m2": 2.69, "asymmetry": 0.04, "isotope": "2H", "quadrupole_coupling_size_MHz": 0.186, "highest_NQR_line_MHz": 0.141}, "H21": {"Vzz_1e21_V_per_m2": 2.67, "asymmetry": 0.03, "isotope": "2H", "quadrupole_coupling_size_MHz": 0.185, "highest_NQR_line_MHz": 0.14}, "H22": {"Vzz_1e21_V_per_m2": 2.78, "asymmetry": 0.04, "isotope": "2H", "quadrupole_coupling_size_MHz": 0.192, "highest_NQR_line_MHz": 0.146}, "H23": {"Vzz_1e21_V_per_m2": 2.75, "asymmetry": 0.03, "isotope": "2H", "quadrupole_coupling_size_MHz": 0.19, "highest_NQR_line_MHz": 0.144}, "H24": {"Vzz_1e21_V_per_m2": 2.7, "asymmetry": 0.02, "isotope": "2H", "quadrupole_coupling_size_MHz": 0.186, "highest_NQR_line_MHz": 0.141}, "S1": {"Vzz_1e21_V_per_m2": -26.0, "asymmetry": 0.62, "Vzz_axis": "at 89° to its shortest bond (to C)", "isotope": "33S", "quadrupole_coupling_size_MHz": 43.5, "highest_NQR_line_MHz": 23.1}, "S2": {"Vzz_1e21_V_per_m2": -25.7, "asymmetry": 0.62, "Vzz_axis": "at 89° to its shortest bond (to C)", "isotope": "33S", "quadrupole_coupling_size_MHz": 43.2, "highest_NQR_line_MHz": 22.9}, "S3": {"Vzz_1e21_V_per_m2": -25.8, "asymmetry": 0.64, "Vzz_axis": "at 90° to its shortest bond (to C)", "isotope": "33S", "quadrupole_coupling_size_MHz": 43.3, "highest_NQR_line_MHz": 23.1}, "S4": {"Vzz_1e21_V_per_m2": -26.0, "asymmetry": 0.61, "Vzz_axis": "at 90° to its shortest bond (to C)", "isotope": "33S", "quadrupole_coupling_size_MHz": 43.7, "highest_NQR_line_MHz": 23.2}}}, "ground_state": {"method": "r²SCAN+rVV10", "program": "dft", "energy_above_hull_meV_per_atom": 67, "magnetic_order": "none"}, "notes_on_the_results": {"notes": ["By Löwdin's projections, S1's p orbital along the axis of Vzz holds 1.91 electrons, and the two across it 1.15 each on average; S3's p orbital along the axis of Vzz holds 1.91 electrons, and the two across it 1.16 each on average; S4's p orbital along the axis of Vzz holds 1.91 electrons, and the two across it 1.16 each on average. These counts move charge from anions to cations, so they compare only between sites with like neighbours, and to about 0.03 electron. In our tests such counts followed large changes of a gradient, but not always those of about 10%.", "Where the asymmetry is near 1, Vzz's sign and axis say little.", "The remaining notes are on the crystal's structure and ground state.", "Its volume ends 7% smaller than in the measured structure from which it began. The calculation leaves out thermal and zero-point expansion."]}, "run_times": {"this_property": ["r²SCAN+rVV10 single point with electric field gradients (80 atoms, 56 k-points): 32 s on 16 vCPUs (AMD EPYC).", "r²SCAN+rVV10 single point (80 atoms, 56 k-points): 35 s on 16 vCPUs (AMD EPYC).", "Together these used 18 vCPU-minutes."]}}